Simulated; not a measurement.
{"about": "The threshold displacement energy is the least kinetic energy that one atom of a crystal has to be given for a defect to be left behind. It decides which ions and electrons damage the crystal in plasma etching, ion implantation and electron microscopy, and it depends strongly on the direction of the kick.", "case": "Te, bonded to 6 Sb, in Sb2Te3 (tetradymite structure), kicked in one direction (about 3° off [1 0 −1 0], 36° from pointing at a bonded neighbour)", "series": ["Displacing Te, bonded to 6 Sb, in Sb2Te3 (tetradymite structure), as the kick's direction (indexed in hexagonal axes) changes", "Displacing an atom X, bonded to 6 A, in crystals A2X3 of the tetradymite structure, with the kick's direction fixed (about 3° off [1 0 −1 0], 36° from pointing at a bonded neighbour), as the crystal changes"], "method": "Born–Oppenheimer molecular dynamics in r²SCAN, in VASP (plane waves to 300 eV, the PAW files Sb, Te, one mean-value k-point, no spin, and Gaussian smearing of 0.1 eV), in a cell of 140 atoms at the lattice constants of r²SCAN+rVV10. One atom of the relaxed crystal is given the kick, and our own velocity Verlet integrator moves the atoms on VASP's forces. Friction on the half of the atoms that lie farthest from the kick stands in for the rest of the crystal. A trajectory ends once every atom is back on a site of its own element, though not necessarily its first one, or once the damage has stopped changing. What is left is then relaxed, and counts as damage if an atom is still out of place and the cell lies over 0.5 eV above the perfect one. The kick is raised in strides of 20%, or more while no atom gets far, and the first stride that leaves damage is halved. Where an atom first went over 1.8 bonds and came back, at under two thirds of the threshold, the kicks 9.5% on either side are tried too. This is the bulk crystal, in which the next layer stops an atom that would leave a monolayer.", "limits": "The nuclei are classical and start at rest, with no thermal or zero-point motion, which would blur the threshold. The electrons stay in their lowest state without spin, so excited states and doping play no part. The cell as a whole is neutral, though a vacancy and an interstitial in it can take opposite charges. Damage counts as lasting if it's still there at the end, however small the barrier to its healing, so much of it may not survive at room temperature. A stronger kick doesn't always leave more damage, and a narrow window of damage can be missed between the kicks that were tried, or below them.", "tests_of_the_method": "The cell's size, the friction and the rules for ending a trajectory were tested without DFT, on 180 thresholds in eight classical models of Si, diamond, SiC, GaN, CdTe, quartz and MgO, against longer runs in cells of about 4,000 atoms with no friction, and with the damage relaxed in both. Of the thresholds for any damage, 60% were the same and 86% within 20%, but 8% differed by over a factor of 1.5, and those for a vacancy and an interstitial did about as well. In the same models a search in steps of 9.5% found a lower window of damage in a tenth of the cases, a median 30% lower. The PAW files' errors at short range are from two free atoms' energy in r²SCAN, in VASP at 400 eV, less that with all electrons, in PySCF. Of 24 relaxed vacancy–interstitial pairs that were drawn at random (in Al2O3, AlN, GaAs, Ge, MgO, Si3N4, SiC, SiGe, SiO2), and run for 0.5 ps at about 250 K, 24 lasted. ", "lab_check": "In crystals of this sort these thresholds haven't been checked against measurements. In oxides, the same method's least thresholds for O came out 60% and 72% under two measured ones.", "crystal_in_r²SCAN": {"name": "Sb2Te3 (tetradymite structure)", "axes_in_which_directions_are_indexed_Å": {"a": [4.286, 0.0, 0.0], "b": [-2.143, 3.712, 0.0], "c": [0.0, 0.0, 31.085]}, "volume_per_atom_Å³": 32.96, "masses_Da": {"Sb": 121.76, "Te": 127.6}, "shortest_distance_between_the_supercell's_images_Å": 17.2, "the_struck_atom's_bonds_Å": {"Sb": [3.16, 3.16, 3.17, 3.17, 3.17, 3.18]}, "note": "The cell, and so its axes and volume, are r²SCAN+rVV10's.", "the_struck_atom's_Bader_charge": -0.49, "mean_Bader_charges": {"Sb": 0.59, "Te": -0.39}}, "direction": {"name": "about 3° off [1 0 −1 0], 36° from pointing at a bonded neighbour", "unit_vector": [0.867, 0.495, -0.052], "atoms_near_its_line": [{"element": "Sb", "ahead_Å": 1.12, "aside_Å": 2.96}, {"element": "Sb", "ahead_Å": 1.14, "aside_Å": 2.95}, {"element": "Sb", "ahead_Å": 2.58, "aside_Å": 1.85}, {"element": "Te", "ahead_Å": 3.7, "aside_Å": 2.17}, {"element": "Te", "ahead_Å": 3.72, "aside_Å": 2.13}, {"element": "Sb", "ahead_Å": 4.84, "aside_Å": 2.23}]}, "threshold_displacement_energy_in_r²SCAN": {"for_any_lasting_damage": {"eV": 10.4, "between_eV": [9.95, 10.9]}, "for_a_vacancy_and_an_interstitial": {"eV": 10.4, "between_eV": [9.95, 10.9]}, "about": "Each is the middle of the two kicks that it lies between. The second needs an empty site: one that is left over when as many sites as possible are each given an atom of their own, within 0.8 of their shortest bond, or 0.65 for an atom of another element that has a nearer site. The second is usually sought up to three times the first, or 153 eV. The first also counts switched bonds and swapped atoms, if they cost over 0.5 eV. Either counts damage among any of the crystal's elements, and not only the struck one."}, "kicks_tried_in_r²SCAN": [{"kick_eV": 6.91, "outcome": "no damage: the crystal healed", "farthest_move_of_the_struck_atom_Å": 1.98, "most_kinetic_energy_of_another_atom_eV": 1.3, "fs": 361, "steps": 56, "drift_in_energy_as_percent_of_the_kick": -0.2}, {"kick_eV": 9.95, "outcome": "no damage: the crystal healed", "farthest_move_of_the_struck_atom_Å": 2.6, "most_kinetic_energy_of_another_atom_eV": 1.9, "fs": 434, "steps": 69, "drift_in_energy_as_percent_of_the_kick": -0.1}, {"kick_eV": 10.9, "outcome": "damage (empty sites: 1 Sb; atoms between sites or sharing one: 1 Sb)", "farthest_move_of_the_struck_atom_Å": 2.76, "most_kinetic_energy_of_another_atom_eV": 2.1, "stored_energy_eV": 1.12, "fs": 1048, "steps": 152, "drift_in_energy_as_percent_of_the_kick": -1.5}, {"kick_eV": 11.9, "outcome": "damage (empty sites: 1 Sb; atoms between sites or sharing one: 1 Sb)", "farthest_move_of_the_struck_atom_Å": 2.9, "most_kinetic_energy_of_another_atom_eV": 2.3, "stored_energy_eV": 1.12, "fs": 1032, "steps": 151, "drift_in_energy_as_percent_of_the_kick": -2.0}], "course_of_the_weakest_damaging_kick_in_r²SCAN": {"kick_eV": 10.9, "columns": ["fs", "the struck atom's distance from its site, Å", "its kinetic energy, eV", "the cell's potential energy, eV"], "rows": [[7.97, 0.32, 10.68, 0.22], [10.77, 0.43, 10.49, 0.4], [16.45, 0.66, 9.92, 0.97], [25.37, 0.99, 8.45, 2.38], [35.23, 1.32, 6.35, 4.13], [55.64, 1.84, 3.71, 4.92], [82.1, 2.31, 2.01, 5.7], [118.16, 2.69, 0.35, 6.68], [178.16, 2.65, 0.19, 8.26], [260.66, 1.98, 0.7, 7.35], [395.59, 0.27, 1.44, 4.65], [590.59, 0.4, 0.16, 5.99], [883.09, 0.16, 0.28, 4.56]], "highest_potential_energy": {"eV": 8.31, "as_percent_of_the_kick": 76, "fs": 185.7, "the_struck_atom's_distance_from_its_site_Å": 2.61}, "most_kinetic_energy_of_another_atom": {"element": "Sb", "eV": 2.09, "fs": 65.4}, "closest_approaches_Å": {"Sb–Sb": 3.56, "Sb–Te": 2.33, "Te–Te": 2.72}, "error_of_the_PAW_files_for_two_free_atoms_that_close_as_percent_of_the_kick": {"Sb–Te": 0.0}}, "what_it_leaves_in_r²SCAN": {"kick_eV": 10.9, "the_struck_atom_ends": "on its own site, 0.1 Å from its start", "empty_sites": [{"element": "Sb", "from_the_struck_atom's_site_Å": 3.18}], "atoms_out_of_place": 1, "those_atoms": [{"atom": "another Sb (number 1)", "moved_Å": 2.59, "nearest_site": "Sb", "from_that_site_Å": 2.59, "from_the_nearest_empty_site_or_its_periodic_image_Å": 2.59, "neighbours_Å": [["Te", 2.88], ["Te", 2.89], ["Te", 2.89], ["Te", 3.29], ["Te", 3.29], ["Te", 3.32]]}], "atoms_that_took_a_like_atom's_site": 0, "stored_energy_eV": 1.12, "stored_as_percent_of_the_kick": 10}, "energies_by_method": {"about": "Single points in VASP, without spin, on the r²SCAN structures from the kick of 10.9 eV, each less the perfect cell's energy in the same method. They show how far the methods agree on the energies behind the threshold, and aren't thresholds themselves.", "potential_energy_of_its_highest_frame": {"r²SCAN": {"eV": 8.31}, "PBEsol": {"eV": 7.3, "percent_over_r²SCAN": -12.2}, "RPBE": {"eV": 7.8, "percent_over_r²SCAN": -6.2}, "HSE06": {"eV": 8.01, "percent_over_r²SCAN": -3.6}, "with_other_settings": {"r²SCAN on four k-points": {"eV": 8.21, "percent_over_r²SCAN": -1.2}, "r²SCAN at 500 eV, with the PAW files Sb_d_GW, Te_GW": {"eV": 8.25, "percent_over_r²SCAN": -0.7}}, "the_methods_agree_on_its_sign": true}, "energy_stored_in_the_relaxed_damage": {"r²SCAN": {"eV": 1.12}, "PBEsol": {"eV": 1.0, "percent_over_r²SCAN": -10.1}, "RPBE": {"eV": 1.14, "percent_over_r²SCAN": 2.4}, "HSE06": {"eV": 0.97, "percent_over_r²SCAN": -13.0}, "with_other_settings": {"r²SCAN on four k-points": {"eV": 1.11, "percent_over_r²SCAN": -0.5}, "r²SCAN at 500 eV, with the PAW files Sb_d_GW, Te_GW": {"eV": 1.11, "percent_over_r²SCAN": -0.7}}, "the_methods_agree_on_its_sign": true}, "spin": "In r²SCAN, a start from parallel moments on the atoms around the damage finds no lower state with spin."}, "projectiles_from_r²SCAN's_threshold_for_any_damage": {"about": "The least energy with which each could hand a free atom of this element 10.4 eV, in one head-on collision. These aren't a real ion's thresholds: it loses energy on its way in and pushes on several atoms at once, but in a compound can hand on more by way of another element's atom.", "ions_eV": {"H": 334.0, "He": 88.2, "B": 36.1, "F": 23.0, "Ar": 14.3, "As": 11.2, "Xe": 10.4}, "electron_keV": 427.0}, "doubts": ["Some of these results are doubtful; see the notes after them."], "structures": {"about": "Lengths are in Å, positions are Cartesian, and atoms are counted from 0.", "primitive_cell": {"symbols": ["Sb", "Sb", "Te", "Te", "Te"], "cell": [[2.1429, 1.2372, 10.3616], [-2.1429, 1.2372, 10.3616], [0.0, -2.4744, 10.3616]], "positions": [[0.0, 0.0, 12.3389], [0.0, 0.0, 18.7458], [0.0, 0.0, 0.0], [0.0, 0.0, 6.6796], [0.0, 0.0, 24.4051]]}, "struck_atom_of_the_primitive_cell": 2, "supercell_in_primitive_vectors": [[-4, 1, 2], [0, 3, -4], [0, -4, 3]], "struck_atom_of_the_supercell": {"number": 2, "starts_at": [-2.142, -13.61, -20.718]}, "supercell_after_the_kick_of_10.9_eV": {"symbols": ["Sb", "Sb", "Te", "Te", "Te", "Sb", "Sb", "Te", "Te", "Te", "Sb", "Sb", "Te", "Te", "Te", "Sb", "Sb", "Te", "Te", "Te", "Sb", "Sb", "Te", "Te", "Te", "Sb", "Sb", "Te", "Te", "Te", "Sb", "Sb", "Te", "Te", "Te", "Sb", "Sb", "Te", "Te", "Te", "Sb", "Sb", "Te", "Te", "Te", "Sb", "Sb", "Te", "Te", "Te", "Sb", "Sb", "Te", "Te", "Te", "Sb", "Sb", "Te", "Te", "Te", "Sb", "Sb", "Te", "Te", "Te", "Sb", "Sb", "Te", "Te", "Te", "Sb", "Sb", "Te", "Te", "Te", "Sb", "Sb", "Te", "Te", "Te", "Sb", "Sb", "Te", "Te", "Te", "Sb", "Sb", "Te", "Te", "Te", "Sb", "Sb", "Te", "Te", "Te", "Sb", "Sb", "Te", "Te", "Te", "Sb", "Sb", "Te", "Te", "Te", "Sb", "Sb", "Te", "Te", "Te", "Sb", "Sb", "Te", "Te", "Te", "Sb", "Sb", "Te", "Te", "Te", "Sb", "Sb", "Te", "Te", "Te", "Sb", "Sb", "Te", "Te", "Te", "Sb", "Sb", "Te", "Te", "Te", "Sb", "Sb", "Te", "Te", "Te"], "cell": [[-10.7144, -8.6604, -10.3616], [-6.4286, 13.6091, -10.3616], [8.5715, -12.3719, -10.3616]], "positions": [[-2.14, -13.61, -8.5], [-2.12, -13.58, -4.57], [-2.08, -13.57, -20.72], [-2.15, -13.62, -14.04], [-2.14, -13.61, 3.71], [-4.34, -9.87, -8.44], [-4.27, -9.85, -1.9], [-4.29, -9.9, -20.69], [-4.3, -9.91, -14.05], [-4.28, -9.9, 3.68], [-6.44, -6.18, -8.35], [-6.43, -6.19, -1.99], [-6.44, -6.2, -20.71], [-6.42, -6.17, -14.02], [-6.44, -6.19, 3.69], [-6.45, -8.67, 1.99], [-6.42, -8.69, 8.35], [-6.44, -8.66, -10.37], [-6.42, -8.65, -3.65], [-6.43, -8.67, 14.05], [-8.57, -2.47, -8.37], [-8.55, -2.48, -1.96], [-8.57, -2.5, -20.75], [-8.55, -2.73, -14.06], [-8.57, -2.47, 3.62], [-8.58, -5.0, 1.93], [-8.51, -4.93, 8.47], [-8.56, -4.94, -10.34], [-8.58, -4.95, -3.69], [-8.56, -4.94, 14.03], [-10.72, 1.25, -8.33], [-10.71, 1.24, -1.99], [-10.74, 1.24, -20.74], [-10.95, 1.37, -14.05], [-10.72, 1.25, 3.61], [-2.14, -6.16, -8.34], [-2.15, -6.16, -1.96], [-2.15, -6.16, -20.71], [-2.13, -6.19, -14.04], [-2.16, -6.19, 3.7], [-2.16, -8.77, 1.88], [-2.14, -8.67, 8.4], [-2.13, -8.67, -10.37], [-2.14, -8.65, -3.63], [-2.14, -8.68, 14.06], [-4.38, -2.43, -8.5], [-4.29, -2.46, -1.95], [-4.28, -2.47, -20.73], [-4.28, -2.47, -14.02], [-4.28, -2.45, 3.69], [-4.27, -4.94, 2.05], [-4.26, -4.97, 8.41], [-4.27, -4.97, -10.36], [-4.29, -4.94, -3.67], [-4.29, -4.96, 14.04], [-6.43, 1.24, -8.35], [-6.4, 1.26, -2.01], [-6.41, 1.25, -20.75], [-6.18, 1.41, -14.05], [-6.38, 1.26, 3.64], [-6.38, -1.2, 1.93], [-6.41, -1.3, 8.46], [-6.46, -1.21, -10.37], [-6.43, -1.23, -3.67], [-6.45, -1.26, 14.04], [-8.53, 2.51, 1.92], [-8.61, 2.52, 8.52], [-8.59, 2.43, -10.34], [-8.57, 2.49, -3.69], [-8.59, 2.46, 14.04], [2.12, -8.66, 2.0], [2.17, -8.66, 8.33], [2.16, -8.65, -10.36], [2.12, -8.67, -3.63], [2.16, -8.65, 14.04], [-0.02, -2.51, -8.33], [-0.02, -2.47, -1.99], [-0.01, -2.46, -20.7], [0.0, -2.48, -14.04], [0.0, -2.45, 3.69], [-0.06, -4.93, 2.06], [0.0, -4.96, 8.39], [0.0, -4.96, -10.36], [0.0, -4.95, -3.68], [0.01, -4.97, 14.07], [-2.16, 1.22, -8.36], [-2.1, 1.24, -2.0], [-2.14, 1.25, -20.73], [-2.14, 1.23, -14.02], [-2.13, 1.25, 3.69], [-2.14, -1.21, 1.97], [-2.13, -1.26, 8.36], [-2.12, -1.25, -10.35], [-2.15, -1.24, -3.69], [-2.15, -1.26, 14.06], [-4.28, 2.52, 2.01], [-4.3, 2.45, 8.4], [-4.29, 2.47, -10.33], [-4.27, 2.48, -3.72], [-4.28, 2.46, 14.04], [-6.41, 6.17, 2.04], [-6.42, 6.18, 8.38], [-6.43, 6.22, -10.33], [-6.43, 6.18, -3.69], [-6.44, 6.2, 14.05], [6.41, -8.72, 1.92], [6.42, -8.62, 8.51], [6.44, -8.65, -10.39], [6.41, -8.67, -3.69], [6.44, -8.65, 14.02], [4.23, -4.92, 1.95], [4.27, -5.0, 8.48], [4.27, -4.97, -10.36], [4.28, -4.96, -3.68], [4.3, -4.97, 14.04], [2.13, -1.24, 1.94], [2.15, -1.28, 8.4], [2.15, -1.28, -10.38], [2.13, -1.23, -3.69], [2.15, -1.26, 14.04], [0.0, 2.49, 1.98], [-0.01, 2.46, 8.35], [0.0, 2.45, -10.35], [0.01, 2.51, -3.66], [0.01, 2.41, 13.98], [-0.01, -0.03, 12.32], [0.0, 0.02, 18.72], [-0.03, 0.02, -0.03], [0.0, -0.02, 6.67], [-0.01, 0.0, 24.4], [-2.04, 6.24, 1.88], [-2.14, 6.17, 8.37], [-2.15, 6.18, -10.35], [-2.11, 6.21, -3.66], [-2.14, 6.18, 13.98], [-4.29, 9.88, 1.98], [-4.32, 9.88, 8.38], [-4.31, 9.9, -10.36], [-4.28, 9.88, -3.65], [-4.33, 9.94, 13.99]]}}, "notes_on_the_results": {"doubts": ["At 10.9 eV an atom ends 0.86 bonds from its own site, close to where that site would count as empty or not, so the threshold for a vacancy may rest on our choice of that limit."]}, "run_times": ["r²SCAN+rVV10 relaxation of the crystal's own cell in VASP (5 atoms): 5,179 s on 16 vCPUs (AMD EPYC).", "r²SCAN relaxation in VASP (140 atoms): 598 s on 32 vCPUs (AMD EPYC).", "a leg of a r²SCAN trajectory in VASP, 8 runs (140 atoms): 744 to 3,687 s each on 32 vCPUs (AMD EPYC, Intel Xeon).", "r²SCAN relaxation after a trajectory, in VASP, 2 runs (140 atoms): 568 to 656 s each on 32 vCPUs (AMD EPYC).", "single points in VASP (r²SCAN, PBEsol, RPBE), 3 runs (140 atoms): 188 to 388 s each on 32 vCPUs (AMD EPYC, Intel Xeon).", "single point in VASP (r²SCAN), 7 runs (140 atoms): 305 to 5,450 s each on 32 vCPUs (AMD EPYC, Intel Xeon).", "single points in VASP (r²SCAN, HSE06), 3 runs (140 atoms): 4,223 to 4,995 s each on 32 vCPUs (AMD EPYC, Intel Xeon).", "r²SCAN single point in VASP, with Bader's charges by critic2 (140 atoms): 302 s on 32 vCPUs (Intel Xeon)."]}